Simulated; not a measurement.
{"formula": "LaMo2F11", "space_group": "Ibam", "property": "relaxed structure and formation energy", "method": {"name": "r²SCAN+U (U = 2.7 eV on Mo)", "program": "dft", "known_error": "On oxides and halides with a U in our tests, it missed measured formation enthalpies by 0.03 eV per atom and volumes by 1% on average. Its competing phases and elements may have used any of our builds. Put on one zero, their energies agreed within 0.13 meV per atom in nine of ten, but about one magnetic run in fifty ended in another state."}, "notes": ["A learned potential took the relaxation's first steps, and DFT finished it. No distortion of lower symmetry was looked for, except any that an order of spins or orbitals brings, so the crystal may be unstable against one.", "The hull is built from a list of measured and predicted phases of these elements, in the same method. Most of those were relaxed by a learned potential and then loosely by DFT, which in a few left the potential's cell as it was.", "The energies of the metals with a U, and of O₂, F₂ and Cl₂, each have a shift that is fitted to measured formation enthalpies.", "In our tests on fluorides of Cr and Co, the method favoured the metal's higher valence by about 0.2 eV per metal atom, which bears on the energy above the hull.", "A label such as F1 counts that element's sites, in the structure's order.", "The formation energy is relative to double hcp La, Mo's fitted energy and F₂'s fitted energy.", "Our list of phases has no other structure of this formula, so none was compared.", "The gap in r²SCAN+U may be too narrow, but a U on Mo or W can also open a gap in a crystal that is really a metal.", "r²SCAN+U can choose the wrong magnetic order, or give one to a crystal that really has none."], "caution": "Some of these results are doubtful; see the notes after them.", "structure": {"cell": {"a": 7.6, "b": 9.888, "c": 11.204}, "sites": [["La", "4a", 0, 0, 0.25], ["Mo", "8j", 0.1353, 0.3205, 0], ["F", "4d", 0.5, 0, 0], ["F", "8j", 0.1348, 0.7179, 0], ["F", "16k", 0.0953, 0.1922, 0.1345], ["F", "16k", 0.2416, 0.0725, 0.3752]], "relaxed_in": "r²SCAN+U (U = 2.7 eV on Mo)", "before_relaxation": {"source": "a calculated one from the Alexandria database", "space_group": "Ibam", "cell": {"a": 7.755, "b": 10.024, "c": 11.258}, "sites": [["La", "4a", 0, 0, 0.25], ["Mo", "8j", 0.1374, 0.3201, 0], ["F", "4d", 0.5, 0, 0], ["F", "8j", 0.134, 0.717, 0], ["F", "16k", 0.0946, 0.1903, 0.1354], ["F", "16k", 0.2407, 0.0723, 0.3728]]}}, "values": {"formation_energy_eV_per_atom": -3.207, "energy_above_hull_meV_per_atom": 8, "band_gap_eV": 2.63, "gap_is_direct": false, "least_direct_gap_eV": 2.66, "density_g_per_cm3": 4.26, "volume_Å3_per_atom": 15.03, "magnetic_order": "antiferromagnetic", "kind_of_order_is_decided_in_this_method": true, "net_moment_μB_per_formula_unit": 0.0, "dimensions_of_bonding": 3, "is_polar": false, "nearest_neighbours_Å": {"Mo–F": 1.99, "La–F": 2.41}, "neighbours": {"La": "8 F (4 at 2.41 and 4 at 2.42 Å) [LaF₈ square antiprism]", "Mo": "7 F at 1.99 to 2.09 Å", "F1": "2 Mo at 2.05 Å (180° apart)", "F2": "2 Mo at 2.02 and 2.09 Å (160° apart)", "F3": "1 Mo at 1.99 Å and 1 La at 2.41 Å", "F4": "1 Mo at 1.99 Å and 1 La at 2.42 Å"}, "lowest_mixture_of_other_formulas": [{"formula": "MoF5", "space_group": "C2/m", "share_of_atoms": 0.429, "formation_energy_eV_per_atom": -2.623, "structure_is_from": "the Materials Project"}, {"formula": "LaF3", "space_group": "P-3c1", "share_of_atoms": 0.286, "formation_energy_eV_per_atom": -4.524, "structure_is_from": "the Materials Project"}, {"formula": "MoF3", "space_group": "R-3c", "share_of_atoms": 0.286, "formation_energy_eV_per_atom": -2.795, "structure_is_from": "the Materials Project"}], "energy_above_that_mixture_meV_per_atom": 8}, "notes_on_the_results": {"notes": ["Through its 8 F, La shares corners with 8 Mo. Through its 7 F, Mo shares corners with 4 La and 3 Mo.", "Occupations of the d shells' natural orbitals, out of 1 for each spin, with U = 2.7 eV on Mo: Mo, majority 0.97 × 2, 0.28, 0.26, 0.23 and minority 0.26, 0.23, 0.20, 0.14 × 2.", "The electrons with a U may settle in several states, and this is the lowest that a search found in this cell.", "The band gap is indirect, from the zone-boundary point k = (0.5, 0, 0.5) to the zone-boundary point k = (0, 0, 1). The least direct gap lies at the zone-boundary point k = (0, 0, 1). Here k is in the reciprocal axes of the conventional cell."]}, "run_times": {"relaxation_and_ground_state": ["The learned potential PET-MAD, first guess at the structure, which DFT may not use (28 atoms): 11 s on 4 vCPUs (AMD EPYC).", "r²SCAN+U single point, 8 runs (28 atoms, spin-polarised): from 15 s (16 k-points, light settings) to 37 s (3×3×3 k-mesh, light settings) on 4 vCPUs (AMD EPYC), summing to 3.1 min.", "r²SCAN+U single point, 8 runs (spin-polarised): from 7 s (28 atoms, 3×3×3 k-mesh, light settings) to 24 s (28 atoms, 96 k-points) on 16 vCPUs (AMD EPYC), summing to 1.9 min.", "r²SCAN+U search for the lowest filling of the orbitals, 2 runs (28 atoms, 2×2×2 k-mesh, spin-polarised, light settings): 21 s to 1.7 min each on 4 vCPUs (AMD EPYC).", "r²SCAN+U relaxation (28 atoms, 3×3×3 k-mesh, spin-polarised, 7 steps): 22 s on 16 vCPUs (AMD EPYC).", "r²SCAN+U single point (28 atoms, 3×3×3 k-mesh, light settings): 25 s on 4 vCPUs (AMD EPYC).", "r²SCAN+U single point with band energies, 2 runs (28 atoms, 96 k-points, spin-polarised): 30 s (bands at 21 k-points) and 78 s (bands at 54 k-points) on 16 vCPUs (AMD EPYC).", "Together these used 88 vCPU-minutes."]}}